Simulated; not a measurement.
{"material": "amorphous Mg₀.₇Ga₀.₃O₁.₁₅ on 4H-SiC", "family": "amorphous insulators on GaN and silicon carbide", "design": {"channel": "4H-SiC", "host": "Mg", "guest": "Ga", "share": 0.3, "nitrogen": 0}, "what": "one cell of amorphous Mg₀.₇Ga₀.₃O₁.₁₅", "formula": "Ga18Mg42O69", "method": "Quenched from the melt with the learned potential PET-MAD, which also gave the vibrations, and relaxed with its cell in r²SCAN (our DFT code). The gap with vibrations is from one snapshot, so its difference from the gap at rest is noisy. A gap is at Γ. It passes over one filled level for every 20 anions, and up to as many empty ones that are spread over fewer than ten atoms. The optical permittivity is from r²SCAN in VASP.", "check_against_measurements": {"summary": "Barriers for holes were compared with 18 photoemission values from three groups, mostly of simple oxides on GaN. A change of insulator within one group's values was 0.63 eV off, against 1.03 eV for predicting no change, but among the metal oxides alone it was hardly better than predicting no change. Barriers for electrons failed the same check (1.6 eV off, no better than no change), and oxynitrides, the interface's own dipole and the other properties are unchecked.", "properties": {"barrier for holes": {"bar": "missed, with an error in a change of 0.63 eV, where 0.5 was allowed and predicting no change gives 1.03", "least_change_taken_as_resolved": "0.65 eV"}}, "failed": {"barrier for electrons": "an error in a change of 1.63 eV, against a bar of 0.50 and 1.60 for predicting no change"}}, "known_limit": "Against 12 measured cases on GaN and SiC, ten of this method's conduction edges were within about 0.8 eV, as often high as low. MgO's was about 3 eV too low, and that of an oxide of Al and Ti 1.5 eV too high. So a change in the barrier for electrons between insulators was no better than predicting none.", "caveats": ["By our own rule, a cell is partly crystallised if its cations' strongest Bragg peak is over half a perfect crystal's. Glassy ones have 0.15 to 0.4 of it, and some lie between.", "The hybrid's gaps of these glasses can miss those of real films by about 2 eV either way. Silica's is 9.9 eV against a measured 8.9 (Afanas'ev and Stesmans, 2000), and MgO's barriers on GaN are 2.3 eV for holes and 0.1 for electrons, against a measured 1.2 and 2.8 (Supardan and colleagues, 2019)."], "quench_ps": 14.1, "partly_crystallised": false, "density_g_cm3": 3.69, "optical_permittivity_zz": 3.061, "gap_ev": {"r2scan": 3.155, "hse06": 4.187, "dielectric_dependent_pbe0": 5.66, "dielectric_dependent_pbe0_with_vibrations": 5.516}, "cations": {"Ga": {"anions_around": 4.222, "median_bond_angstrom": 1.871}, "Mg": {"anions_around": 4.69, "median_bond_angstrom": 2.036}}, "largest_force_left_ev_angstrom": 0.037, "structure_from_learned_potential": {"lattice_angstrom": [[11.54, 0.0, 0.0], [0.0, 11.54, 0.0], [0.0, 0.0, 11.54]], "sites_fractional": [["O", 0.2001, 0.8418, 0.8645], ["O", 0.576, 0.9384, 0.3732], ["O", 0.0868, 0.6853, 0.317], ["Mg", 0.1204, 0.3162, 0.5099], ["O", 0.7522, 0.7674, 0.7109], ["Mg", 0.2935, 0.469, 0.0039], ["O", 0.4692, 0.3593, 0.7667], ["O", 0.9726, 0.4213, 0.7983], ["Mg", 0.7205, 0.7323, 0.1065], ["O", 0.9174, 0.2395, 0.2078], ["O", 0.351, 0.6802, 0.7679], ["O", 0.8324, 0.0663, 0.4549], ["O", 0.7904, 0.329, 0.3939], ["O", 0.9562, 0.9537, 0.2631], ["Mg", 0.9485, 0.9341, 0.4397], ["O", 0.6031, 0.1764, 0.3891], ["O", 0.5218, 0.7004, 0.2004], ["Mg", 0.798, 0.1744, 0.3116], ["O", 0.6969, 0.0072, 0.9019], ["Mg", 0.9382, 0.4153, 0.3476], ["Mg", 0.5757, 0.0532, 0.2501], ["Mg", 0.4809, 0.314, 0.1697], ["O", 0.0883, 0.4147, 0.2583], ["Mg", 0.7766, 0.8312, 0.8822], ["Mg", 0.7105, 0.0712, 0.7442], ["Ga", 0.991, 0.5752, 0.843], ["Mg", 0.6641, 0.0425, 0.4812], ["Mg", 0.2619, 0.1457, 0.5844], ["Ga", 0.1601, 0.5562, 0.2448], ["O", 0.6759, 0.6949, 0.4688], ["O", 0.2045, 0.7316, 0.5587], ["Ga", 0.3577, 0.8045, 0.8635], ["Ga", 0.9186, 0.3055, 0.0636], ["Ga", 0.7341, 0.6072, 0.7379], ["O", 0.8803, 0.0986, 0.739], ["Mg", 0.2148, 0.2366, 0.0163], ["O", 0.166, 0.157, 0.2203], ["Mg", 0.4423, 0.9672, 0.6691], ["Mg", 0.6972, 0.1376, 0.0193], ["Ga", 0.5975, 0.5649, 0.529], ["O", 0.4726, 0.4028, 0.3241], ["O", 0.9454, 0.8598, 0.8233], ["O", 0.5363, 0.2158, 0.0148], ["Mg", 0.3708, 0.6773, 0.5939], ["O", 0.42, 0.2268, 0.5734], ["Ga", 0.5421, 0.2934, 0.6404], ["Mg", 0.7643, 0.3468, 0.558], ["O", 0.7974, 0.5084, 0.6277], ["Mg", 0.6046, 0.7796, 0.3337], ["Ga", 0.0727, 0.837, 0.2535], ["Ga", 0.8387, 0.9438, 0.1488], ["Mg", 0.1749, 0.6993, 0.7477], ["O", 0.8394, 0.5503, 0.3161], ["O", 0.4385, 0.935, 0.8363], ["Mg", 0.5624, 0.9191, 0.9477], ["Mg", 0.0172, 0.1067, 0.1713], ["Mg", 0.2458, 0.0124, 0.8426], ["O", 0.5801, 0.6086, 0.6848], ["Ga", 0.9546, 0.4646, 0.6356], ["Ga", 0.422, 0.1071, 0.0713], ["O", 0.3258, 0.0563, 0.445], ["O", 0.0909, 0.1466, 0.4945], ["O", 0.946, 0.0254, 0.0438], ["O", 0.6855, 0.2393, 0.6836], ["Mg", 0.9439, 0.1268, 0.9136], ["Mg", 0.181, 0.9074, 0.5632], ["O", 0.2778, 0.5672, 0.3536], ["O", 0.4479, 0.8294, 0.5664], ["O", 0.034, 0.4702, 0.4949], ["Mg", 0.5247, 0.6417, 0.0253], ["Mg", 0.0571, 0.6465, 0.4974], ["Ga", 0.6239, 0.3361, 0.3586], ["Mg", 0.0957, 0.2915, 0.8139], ["O", 0.6949, 0.4337, 0.8534], ["O", 0.3766, 0.7544, 0.0175], ["O", 0.92, 0.7588, 0.4791], ["Mg", 0.005, 0.8738, 0.9838], ["Mg", 0.3554, 0.4497, 0.4616], ["O", 0.6271, 0.7662, 0.9613], ["O", 0.1338, 0.9037, 0.3903], ["Ga", 0.0004, 0.9894, 0.7478], ["O", 0.1267, 0.6197, 0.8962], ["Mg", 0.2429, 0.7358, 0.3856], ["O", 0.4606, 0.6017, 0.4613], ["O", 0.848, 0.8219, 0.0453], ["Mg", 0.1994, 0.7164, 0.0172], ["Mg", 0.9352, 0.1437, 0.5709], ["O", 0.0136, 0.9251, 0.6049], ["O", 0.496, 0.96, 0.1049], ["Mg", 0.4374, 0.5751, 0.2924], ["O", 0.8771, 0.4562, 0.0706], ["Mg", 0.1794, 0.0712, 0.3666], ["O", 0.3371, 0.4928, 0.6341], ["O", 0.3052, 0.3394, 0.1244], ["Ga", 0.419, 0.8239, 0.1572], ["O", 0.0117, 0.6317, 0.6828], ["O", 0.6523, 0.3397, 0.1987], ["Mg", 0.7541, 0.4721, 0.1952], ["Mg", 0.9151, 0.7826, 0.6579], ["O", 0.1881, 0.2845, 0.6647], ["O", 0.2975, 0.0973, 0.9812], ["O", 0.838, 0.6225, 0.8711], ["O", 0.7313, 0.0619, 0.1774], ["O", 0.6157, 0.985, 0.633], ["O", 0.3483, 0.8302, 0.296], ["O", 0.0485, 0.2547, 0.9854], ["O", 0.6033, 0.4024, 0.5232], ["Mg", 0.4173, 0.9206, 0.4231], ["Ga", 0.7686, 0.511, 0.9681], ["O", 0.4385, 0.1554, 0.2243], ["Mg", 0.4521, 0.5408, 0.7782], ["Ga", 0.2107, 0.307, 0.254], ["O", 0.0924, 0.0922, 0.8266], ["Ga", 0.8178, 0.6912, 0.3785], ["O", 0.759, 0.7897, 0.263], ["O", 0.1133, 0.8284, 0.1048], ["O", 0.916, 0.3045, 0.6205], ["Mg", 0.8118, 0.3138, 0.7899], ["O", 0.2734, 0.003, 0.6729], ["O", 0.2637, 0.3075, 0.4065], ["Mg", 0.4155, 0.1955, 0.3989], ["O", 0.8173, 0.2384, 0.9494], ["Mg", 0.5477, 0.3592, 0.9161], ["Ga", 0.3078, 0.3661, 0.7289], ["O", 0.4555, 0.5044, 0.952], ["O", 0.2366, 0.5836, 0.1126], ["Mg", 0.6187, 0.8093, 0.6082], ["O", 0.2436, 0.3581, 0.8796], ["O", 0.6772, 0.571, 0.082]]}, "structure_after_r2scan": {"lattice_angstrom": [[11.787, 0.037, 0.061], [0.037, 11.328, 0.107], [0.061, 0.107, 11.393]], "sites_fractional": [["O", 0.2062, 0.8411, 0.8653], ["O", 0.5704, 0.9417, 0.3727], ["O", 0.0864, 0.6806, 0.3197], ["Mg", 0.1296, 0.3255, 0.5012], ["O", 0.7516, 0.765, 0.7138], ["Mg", 0.2963, 0.4682, 0.0036], ["O", 0.4642, 0.3537, 0.7653], ["O", 0.9729, 0.4161, 0.7968], ["Mg", 0.7116, 0.7305, 0.1116], ["O", 0.9184, 0.2449, 0.2141], ["O", 0.3491, 0.6775, 0.7689], ["O", 0.8297, 0.0714, 0.4531], ["O", 0.78, 0.3425, 0.3881], ["O", 0.9549, 0.9507, 0.2666], ["Mg", 0.9419, 0.9351, 0.4409], ["O", 0.5992, 0.178, 0.3913], ["O", 0.5336, 0.7079, 0.1965], ["Mg", 0.7891, 0.1829, 0.306], ["O", 0.7013, 0.0081, 0.9031], ["Mg", 0.941, 0.4157, 0.3453], ["Mg", 0.5762, 0.0566, 0.2461], ["Mg", 0.4853, 0.3192, 0.1642], ["O", 0.1005, 0.4074, 0.2732], ["Mg", 0.778, 0.8259, 0.8838], ["Mg", 0.7151, 0.0693, 0.7423], ["Ga", 0.9919, 0.5721, 0.8438], ["Mg", 0.6644, 0.0402, 0.4798], ["Mg", 0.2598, 0.1465, 0.5802], ["Ga", 0.1646, 0.5539, 0.2483], ["O", 0.678, 0.6907, 0.4666], ["O", 0.2038, 0.7329, 0.5612], ["Ga", 0.3616, 0.8082, 0.8579], ["Ga", 0.9191, 0.3066, 0.0634], ["Ga", 0.7306, 0.6012, 0.743], ["O", 0.8811, 0.0991, 0.7387], ["Mg", 0.2086, 0.2309, 0.0296], ["O", 0.1659, 0.1577, 0.2133], ["Mg", 0.4421, 0.9902, 0.6611], ["Mg", 0.6986, 0.1389, 0.0198], ["Ga", 0.5941, 0.5661, 0.5304], ["O", 0.4801, 0.4191, 0.3129], ["O", 0.9457, 0.857, 0.8243], ["O", 0.5383, 0.2164, 0.0107], ["Mg", 0.3687, 0.6816, 0.5935], ["O", 0.4347, 0.1799, 0.588], ["Ga", 0.5386, 0.2798, 0.6437], ["Mg", 0.7553, 0.3491, 0.5563], ["O", 0.7938, 0.5094, 0.6259], ["Mg", 0.6071, 0.7828, 0.3372], ["Ga", 0.068, 0.8334, 0.2534], ["Ga", 0.8336, 0.9373, 0.1582], ["Mg", 0.176, 0.7013, 0.7495], ["O", 0.8479, 0.5565, 0.3068], ["O", 0.445, 0.9377, 0.829], ["Mg", 0.5662, 0.9207, 0.9404], ["Mg", 0.0137, 0.1079, 0.1726], ["Mg", 0.24, 0.0148, 0.8437], ["O", 0.5786, 0.6133, 0.6862], ["Ga", 0.9484, 0.4634, 0.6337], ["Ga", 0.423, 0.111, 0.0668], ["O", 0.3189, 0.0473, 0.4418], ["O", 0.0915, 0.1547, 0.4865], ["O", 0.9402, 0.0236, 0.0485], ["O", 0.6827, 0.2406, 0.6906], ["Mg", 0.9392, 0.1253, 0.9143], ["Mg", 0.1804, 0.9106, 0.5619], ["O", 0.2797, 0.5688, 0.3564], ["O", 0.4472, 0.8348, 0.5733], ["O", 0.0315, 0.4711, 0.4946], ["Mg", 0.5273, 0.6388, 0.0221], ["Mg", 0.0554, 0.6487, 0.5011], ["Ga", 0.6174, 0.3391, 0.3562], ["Mg", 0.0977, 0.2867, 0.816], ["O", 0.6959, 0.4462, 0.8495], ["O", 0.38, 0.7548, 0.0157], ["O", 0.9177, 0.7599, 0.4797], ["Mg", 0.9938, 0.8684, 0.9894], ["Mg", 0.3655, 0.4547, 0.4579], ["O", 0.6285, 0.7631, 0.9571], ["O", 0.1372, 0.8997, 0.3851], ["Ga", 0.0004, 0.9896, 0.7471], ["O", 0.1233, 0.6194, 0.8974], ["Mg", 0.2369, 0.7392, 0.3848], ["O", 0.4623, 0.6101, 0.4606], ["O", 0.8418, 0.8167, 0.0491], ["Mg", 0.2011, 0.7199, 0.0137], ["Mg", 0.9364, 0.1475, 0.5656], ["O", 0.014, 0.928, 0.6017], ["O", 0.5005, 0.9639, 0.1003], ["Mg", 0.4345, 0.5937, 0.2905], ["O", 0.8785, 0.4588, 0.0729], ["Mg", 0.1781, 0.0682, 0.3616], ["O", 0.3405, 0.4921, 0.6308], ["O", 0.3095, 0.3376, 0.1244], ["Ga", 0.4252, 0.8268, 0.1524], ["O", 0.0096, 0.6304, 0.6814], ["O", 0.656, 0.3255, 0.195], ["Mg", 0.756, 0.4632, 0.2021], ["Mg", 0.9116, 0.7805, 0.6601], ["O", 0.1913, 0.2871, 0.6612], ["O", 0.2987, 0.0987, 0.9804], ["O", 0.8428, 0.6225, 0.8727], ["O", 0.7311, 0.0628, 0.1798], ["O", 0.621, 0.984, 0.6344], ["O", 0.3553, 0.8174, 0.2945], ["O", 0.0472, 0.2504, 0.9904], ["O", 0.5911, 0.3985, 0.5258], ["Mg", 0.4163, 0.9129, 0.4224], ["Ga", 0.7706, 0.5139, 0.9722], ["O", 0.4388, 0.1573, 0.2235], ["Mg", 0.4513, 0.5403, 0.7757], ["Ga", 0.224, 0.3028, 0.2586], ["O", 0.0882, 0.0932, 0.8275], ["Ga", 0.8181, 0.6919, 0.3792], ["O", 0.7582, 0.8003, 0.2652], ["O", 0.1083, 0.826, 0.1032], ["O", 0.9033, 0.3052, 0.6169], ["Mg", 0.8126, 0.3143, 0.7862], ["O", 0.2671, 0.0036, 0.6741], ["O", 0.2827, 0.3018, 0.4118], ["Mg", 0.4211, 0.1795, 0.4025], ["O", 0.8178, 0.2428, 0.9506], ["Mg", 0.552, 0.36, 0.9099], ["Ga", 0.3044, 0.3686, 0.7327], ["O", 0.4572, 0.501, 0.9517], ["O", 0.2384, 0.5837, 0.1129], ["Mg", 0.6106, 0.8081, 0.625], ["O", 0.2393, 0.3591, 0.8818], ["O", 0.6748, 0.5642, 0.0868]]}, "run_times": ["r²SCAN and HSE06 on the channel's crystal in our DFT code (8 atoms): 8 s on 16 vCPUs (Intel Xeon).", "melt, quench and vibrations of the glass with PET-MAD, 6 runs (129 atoms): 2,548 to 2,621 s each on 4 vCPUs (AMD EPYC).", "r²SCAN relaxation of the glass in our DFT code, 6 runs (129 atoms): 105 to 604 s each on 16 vCPUs (AMD EPYC, Intel Xeon).", "levels of the glass in our DFT code, once with HSE06 and twice with dielectric-dependent PBE0, 6 runs (129 atoms): 422 to 652 s each on 16 vCPUs (AMD EPYC, Intel Xeon).", "melt and quench of the insulator on the channel with PET-MAD, 10 runs (296 atoms): 717 to 1,829 s each on 16 vCPUs (AMD EPYC, Intel Xeon).", "r²SCAN relaxation of the stack in our DFT code, 10 runs (392 atoms): 212 to 439 s each on 16 vCPUs (AMD EPYC, Intel Xeon)."]}